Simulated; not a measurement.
{"material": "Cu/Mo", "family": "boundaries between two metals", "design": {"metal": "Cu", "partner": "Mo"}, "subject": "The boundary between the closest-packed planes of two metals", "method": "The DFT code: r²SCAN with PAW at 420 eV and Gaussian smearing of 0.2 eV, extrapolated to none, with Fe, Co and Ni ferromagnetic. A periodic stack has five closest-packed layers of each metal, in the smallest cell of any rotation that matches within 3%, or else 5%. The learned potential PET-OMat picks the best of 16 translations and sets the stack's period, and DFT then relaxes the atoms. Co is fcc. The clean faces are slabs of eight layers.", "check_against_measurements": {"summary": "Seven pairs were compared with values from hot multilayers and particles: Ag/Ni (0.76 J/m² for epitaxial layers, Josell 1993, or 0.44, Lewis 2000, while ours is turned by 30°), Ag/Co and Ag/Fe (An 2002 and 2003), Al/Pb (Shi 2002), Cu/Co (Watanabe 2008), Cu/Fe (0.52 to 3.3, Monzen 2002 and others) and Cu/Mo (only the geometric mean of an estimate of 0.5 to 2.0, Yeom 2024). The change between two pairs was 0.19 J/m² off, against 0.51 for predicting no change, but for the two pairs that were measured lowest, ours were 4.0 and 2.1 times the values for the same planes. No pair with Au or an hcp metal was checked, and nor was the work of separation.", "properties": {"energy of the boundary between the two metals": {"bar": "missed, with an error of 0.58 in the logarithm of the ratio between two pairs, against a bar of 0.45 and 1.07 for predicting no change, though it met an easier bar of 0.30 J/m² in their difference", "least_change_taken_as_resolved": "0.3 J/m²"}}}, "limits": "The boundary is abrupt, clean and at 0 K, and whether the two metals would mix or react there isn't tested. Its rotation is the one that gives a small cell, which needn't be the lowest in energy, and a real film may choose another. The result is the mean of the stack's two boundaries.", "values": [{"property": "energy of the boundary between the two metals", "value": 1.018, "unit": "J/m²"}, {"property": "work of separation", "value": 3.591, "unit": "J/m²"}], "report": "Cu is fcc, with neighbours 2.529 Å apart in its (111) plane, whose clean face costs 1.57 J/m².\nMo is bcc, with neighbours 2.729 Å apart in its (110) plane, whose clean face costs 3.04 J/m².\nThe joint's cell sets 10 Cu against 8 Mo in each of five layers. To fit, their closest-packed rows are turned 6° apart, and they share a mismatch of 1.7%. The learned potential PET-OMat found and first relaxed its structure, and r²SCAN in the DFT code relaxed its atoms further if its forces asked for that. The stack's period is the potential's, and DFT's stress corrects the energy for it.\nAt 0 K the boundary costs 1.02 J/m² over the equally strained crystals. Parting it into the two unstrained, clean faces takes 3.59 J/m².", "cells": [{"cell": "periodic stack of the two metals", "k_mesh": [8, 3, 2], "energy_eV": -530258.3991222485, "stress_GPa": [[0.2014, -0.0012, 0.0226], [-0.0012, 2.0866, 0.0085], [0.0226, 0.0085, -0.1983]], "total_site_moment_bohr_magnetons": 0.0, "start_made_by": "relaxation in the learned potential PET-OMat", "start_angstrom": {"symbols": ["Cu", "Cu", "Cu", "Cu", "Cu", "Cu", "Cu", "Cu", "Cu", "Cu", "Cu", "Cu", "Cu", "Cu", "Cu", "Cu", "Cu", "Cu", "Cu", "Cu", "Cu", "Cu", "Cu", "Cu", "Cu", "Cu", "Cu", "Cu", "Cu", "Cu", "Cu", "Cu", "Cu", "Cu", "Cu", "Cu", "Cu", "Cu", "Cu", "Cu", "Cu", "Cu", "Cu", "Cu", "Cu", "Cu", "Cu", "Cu", "Cu", "Cu", "Mo", "Mo", "Mo", "Mo", "Mo", "Mo", "Mo", "Mo", "Mo", "Mo", "Mo", "Mo", "Mo", "Mo", "Mo", "Mo", "Mo", "Mo", "Mo", "Mo", "Mo", "Mo", "Mo", "Mo", "Mo", "Mo", "Mo", "Mo", "Mo", "Mo", "Mo", "Mo", "Mo", "Mo", "Mo", "Mo", "Mo", "Mo", "Mo", "Mo"], "cell": [[4.418498, 0.0, 0.0], [0.0, 12.625149, 0.0], [1.436975, 0.035928, 21.645498]], "positions": [[2.545368, 11.291142, 0.001883], [1.810742, 10.021529, 2.027519], [1.084108, 8.752046, 4.090007], [2.579623, 11.255149, 6.187798], [1.692197, 10.022743, 8.28151], [2.347309, 8.756511, -0.105822], [1.803407, 7.487156, 2.020152], [1.113558, 6.231988, 4.115138], [2.510825, 8.749445, 6.186829], [1.653873, 7.483907, 8.303739], [2.512976, 6.214373, -0.010682], [1.906492, 4.942768, 2.086607], [1.176405, 3.698769, 4.176356], [2.557634, 6.251867, 6.182027], [1.920499, 4.976504, 8.269294], [2.801323, 3.71054, -0.014004], [1.970918, 2.43908, 2.087246], [1.182931, 1.183122, 4.181291], [2.66852, 3.709889, 6.245092], [2.134719, 2.445591, 8.378636], [2.821346, 1.171811, -0.023726], [1.920267, -0.060582, 2.093463], [1.123964, -1.34875, 4.125028], [2.68166, 1.17492, 6.255928], [1.985692, -0.09954, 8.290012], [0.199953, 10.035128, -0.064791], [-0.417466, 8.753887, 2.007569], [-1.118876, 7.495262, 4.094059], [0.322124, 9.996735, 6.177488], [-0.583301, 8.756921, 8.320986], [0.179191, 7.474105, -0.078606], [-0.362172, 6.213961, 2.053564], [-1.061076, 4.964141, 4.149244], [0.310616, 7.504997, 6.182676], [-0.444645, 6.227818, 8.259962], [0.461606, 4.963801, 0.018857], [-0.256772, 3.68542, 2.094514], [-1.021071, 2.440209, 4.184568], [0.406876, 4.984717, 6.209317], [-0.147317, 3.722012, 8.332073], [0.649978, 2.442962, -0.048654], [-0.249426, 1.193956, 2.094415], [-1.049753, -0.080691, 4.160271], [0.481162, 2.441427, 6.26644], [-0.104685, 1.162203, 8.35801], [0.493878, -0.083057, 0.018505], [-0.348088, -1.329157, 2.063748], [-1.114036, -2.614445, 4.097571], [0.430896, -0.097673, 6.222896], [-0.381342, -1.350218, 8.253711], [7.409308, 10.396044, 10.538168], [5.187911, 10.399954, 12.725444], [7.39317, 10.39909, 14.953651], [5.189057, 10.400804, 17.179281], [7.41089, 10.398903, 19.356395], [5.221339, 8.820263, 10.549665], [2.990756, 8.821208, 12.724975], [5.192337, 8.820526, 14.950581], [2.989982, 8.820802, 17.171771], [5.217303, 8.822158, 19.336744], [7.339169, 13.553882, 10.571317], [5.147266, 13.553933, 12.743454], [7.362662, 13.554588, 14.967255], [5.14825, 13.554528, 17.194546], [7.33937, 13.55607, 19.377298], [5.16122, 11.976131, 10.543606], [2.956919, 11.97634, 12.732157], [5.16802, 11.976836, 14.960971], [2.958929, 11.977683, 17.190498], [5.166317, 11.978187, 19.381653], [7.34996, 16.709517, 10.560533], [5.153517, 16.713697, 12.739384], [7.366589, 16.712023, 14.965021], [5.152104, 16.712482, 17.193425], [7.345814, 16.711266, 19.378758], [5.122142, 15.133046, 10.581524], [2.932701, 15.134253, 12.747416], [5.148868, 15.133627, 14.968652], [2.931985, 15.133913, 17.194058], [5.117267, 15.134525, 19.369245], [7.421243, 19.866283, 10.544104], [5.194438, 19.867051, 12.725158], [7.397211, 19.866841, 14.952355], [5.192742, 19.865778, 17.176649], [7.416284, 19.868793, 19.349663], [5.178034, 18.28978, 10.537926], [2.965853, 18.29009, 12.728729], [5.173426, 18.289333, 14.958463], [2.964187, 18.28859, 17.187486], [5.174671, 18.290653, 19.376578]]}, "relaxed_by_dft_angstrom": {"symbols": ["Cu", "Cu", "Cu", "Cu", "Cu", "Cu", "Cu", "Cu", "Cu", "Cu", "Cu", "Cu", "Cu", "Cu", "Cu", "Cu", "Cu", "Cu", "Cu", "Cu", "Cu", "Cu", "Cu", "Cu", "Cu", "Cu", "Cu", "Cu", "Cu", "Cu", "Cu", "Cu", "Cu", "Cu", "Cu", "Cu", "Cu", "Cu", "Cu", "Cu", "Cu", "Cu", "Cu", "Cu", "Cu", "Cu", "Cu", "Cu", "Cu", "Cu", "Mo", "Mo", "Mo", "Mo", "Mo", "Mo", "Mo", "Mo", "Mo", "Mo", "Mo", "Mo", "Mo", "Mo", "Mo", "Mo", "Mo", "Mo", "Mo", "Mo", "Mo", "Mo", "Mo", "Mo", "Mo", "Mo", "Mo", "Mo", "Mo", "Mo", "Mo", "Mo", "Mo", "Mo", "Mo", "Mo", "Mo", "Mo", "Mo", "Mo"], "cell": [[4.418498, 0.0, 0.0], [0.0, 12.625149, 0.0], [1.436975, 0.035928, 21.645498]], "positions": [[2.540032, 11.291753, 0.038504], [1.801223, 10.021714, 2.041346], [1.076953, 8.751608, 4.084485], [2.578428, 11.253768, 6.167716], [1.686443, 10.024736, 8.243397], [2.335433, 8.756237, -0.074639], [1.793905, 7.486403, 2.032813], [1.111673, 6.232294, 4.112449], [2.504035, 8.749595, 6.164125], [1.64692, 7.482142, 8.264674], [2.50731, 6.21155, 0.023321], [1.909684, 4.940647, 2.106406], [1.182398, 3.697908, 4.179878], [2.554981, 6.25372, 6.160961], [1.925782, 4.977912, 8.23147], [2.808233, 3.711919, 0.024096], [1.979406, 2.438796, 2.109319], [1.189954, 1.184573, 4.185811], [2.677656, 3.710464, 6.230248], [2.146093, 2.446753, 8.347541], [2.82793, 1.168719, 0.015667], [1.923788, -0.058901, 2.114295], [1.122855, -1.348871, 4.123106], [2.692077, 1.174916, 6.243331], [1.992656, -0.101677, 8.256708], [0.189805, 10.037578, -0.034435], [-0.428598, 8.753749, 2.017103], [-1.124475, 7.496198, 4.08929], [0.31705, 9.995824, 6.155058], [-0.591593, 8.757264, 8.281276], [0.169301, 7.470912, -0.048187], [-0.366515, 6.213219, 2.070456], [-1.058827, 4.963931, 4.150377], [0.304799, 7.505763, 6.160266], [-0.446439, 6.226223, 8.220916], [0.462713, 4.963986, 0.058872], [-0.249826, 3.684151, 2.116339], [-1.012821, 2.44013, 4.189367], [0.410188, 4.985669, 6.191181], [-0.13743, 3.725543, 8.301699], [0.658299, 2.442206, -0.008304], [-0.242139, 1.194453, 2.116853], [-1.046507, -0.079997, 4.162636], [0.492533, 2.442141, 6.25622], [-0.094602, 1.160361, 8.327511], [0.495451, -0.085352, 0.058054], [-0.35165, -1.328491, 2.081282], [-1.119129, -2.615524, 4.092913], [0.436792, -0.097667, 6.205529], [-0.380685, -1.349214, 8.213222], [7.410026, 10.398731, 10.506041], [5.185378, 10.399352, 12.719176], [7.391022, 10.400126, 14.95354], [5.187121, 10.401028, 17.184146], [7.413739, 10.398425, 19.383715], [5.222014, 8.820055, 10.518599], [2.987553, 8.820905, 12.719493], [5.189149, 8.821127, 14.950275], [2.98722, 8.821361, 17.175889], [5.219983, 8.820599, 19.36334], [7.336988, 13.556694, 10.545328], [5.148074, 13.553364, 12.739088], [7.363828, 13.554193, 14.967602], [5.149081, 13.554709, 17.20062], [7.338456, 13.556367, 19.409514], [5.159757, 11.976346, 10.513606], [2.956014, 11.975788, 12.726302], [5.167481, 11.976872, 14.96107], [2.958504, 11.977889, 17.196691], [5.166721, 11.977381, 19.412902], [7.34783, 16.71072, 10.533348], [5.153879, 16.71325, 12.734807], [7.367172, 16.712694, 14.965862], [5.152619, 16.712393, 17.199993], [7.344352, 16.711492, 19.411559], [5.120252, 15.132201, 10.555809], [2.934132, 15.133781, 12.743463], [5.150569, 15.133715, 14.969219], [2.933259, 15.1338, 17.199971], [5.117179, 15.133063, 19.400503], [7.422647, 19.868954, 10.5124], [5.191693, 19.866858, 12.719332], [7.394388, 19.866696, 14.952112], [5.190446, 19.866239, 17.180854], [7.418888, 19.869805, 19.376483], [5.177711, 18.289399, 10.50673], [2.964309, 18.289926, 12.722818], [5.172195, 18.289408, 14.958532], [2.963271, 18.288921, 17.193581], [5.175376, 18.289513, 19.407436]]}}], "run_times": ["r²SCAN equation of state in the DFT code, 2 runs (1 atoms): 13 to 16 s each on 16 vCPUs (Intel Xeon).", "search for the joint's structure with the learned potential PET-OMat (90 atoms): 47 s on 16 vCPUs (AMD EPYC).", "r²SCAN relaxation, 3 runs (8 to 90 atoms): 19 to 604 s each on 16 vCPUs (Intel Xeon).", "r²SCAN energy of the strained crystal, 4 runs (1 atoms): 12 to 24 s each on 16 vCPUs (Intel Xeon)."]}